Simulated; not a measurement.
{"formula": "C", "space_group": "R-3m", "property": "Bader charges", "method": {"name": "r²SCAN+rVV10, with Bader's analysis of the density", "program": "our DFT code", "known_error": "In our tests on over 100 crystals, our DFT code's and VASP's mean charges of an element differed by 0.01 e in the median, and by about 0.3 e at most, in perchlorates, where our DFT code's match a calculation with all the electrons."}, "notes": ["Sites are numbered by element in the order of the structure's list, and are given only where an element's atoms differ by 0.05 e or more.", "A Bader charge is not an oxidation state: in a salt it's usually smaller, and in an alloy it also counts how the atoms share the space.", "Our own script averages the atoms' charges, and gives any maximum of the density on a bond between two like atoms of a non-metal or metalloid to those atoms.", "The remaining notes are on the crystal's structure and ground state.", "The measured crystal that matches it was made under high pressure, and may be only metastable at normal pressure.", "A real form can lie above another if it is made at high pressure or temperature. DFT can also misrank two forms, as r²SCAN puts rutile above anatase, and hcp Co above bcc."], "caution": "The crystal's structure or ground state is in some doubt; see the notes after the results.", "values": {"mean_charges_e": {"C": 0.0}, "charges_of_unlike_sites_e": {"C1": -0.04, "C2": 0.0, "C3": 0.0, "C4": -0.01, "C5": 0.04, "C6": -0.02}, "mean_basin_volumes_Å3": {"C": 9.3}}, "structure": {"cell": {"a": 9.15, "c": 24.509}, "sites": [["C", "18h", 0.1074, 0.8926, 0.1431], ["C", "18h", 0.1435, 0.8565, 0.0932], ["C", "36i", 0.0018, 0.1563, 0.3727], ["C", "36i", 0.0165, 0.291, 0.5947], ["C", "36i", 0.0328, 0.2389, 0.822], ["C", "36i", 0.0583, 0.4521, 0.8974]], "relaxed_in": "r²SCAN+rVV10", "starting_structure": "a measured one from the Crystallography Open Database"}, "ground_state": {"method": "r²SCAN+rVV10", "program": "our DFT code", "energy_above_hull_meV_per_atom": 436, "magnetic_order": "none"}, "notes_on_the_results": {"notes": ["The basins leave out 6% of the cell, where the density is under 0.001 electrons per bohr³.", "The remaining notes are on the crystal's structure and ground state.", "Another structure of this formula, a measured one (COD 1200018) in space group R-3m too but with its atoms arranged differently, lies 436 meV per atom below the crystal.", "At its size, the gap in r²SCAN+rVV10 is typically 20 to 40% too narrow, by our tests, and can be under half the real one."]}, "run_times": {"this_property": ["Our DFT code, r²SCAN+rVV10 single point with Bader charges (60 atoms, 4×4×4 k-mesh): 26 s on 16 vCPUs (AMD EPYC)."]}}